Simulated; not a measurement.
{"formula": "Pd3Be", "space_group": "Cmcm", "property": "surface energy and work function", "of": {"face": "(0 1 0)", "termination": "Pd, with 2 Pd at 0.64 Å beneath it as cut"}, "method": {"name": "r²SCAN on a slab", "program": "dft", "known_error": "In our r²SCAN tests, work functions were 0.2 eV too low on average and up to 0.7 (37 faces of 16 crystals), and five elements' mean surface energies within 21% of measurement; compounds' are untested."}, "notes": ["The surface stress is rough: in our test on one face of a metal, it went from 0.8 to 1.9 N/m with the mesh and the thickness.", "The cut breaks 45.6 Pd–Pd (2.76 to 2.82 Å) bonds per nm², for the two new faces together.", "The slab is bare and stoichiometric. A learned potential (PET-OMat) chose its cut and starting positions, from which r²SCAN relaxed it. A reconstruction may have been missed, and no other thickness was tried."], "values": {"surface_energy_J_per_m2": 1.5, "work_function_eV": 4.8, "tensile_surface_stress_averaged_over_directions_N_per_m": 1.5, "outer_atoms_move_out_from_slab_middle_A": {"Pd": -0.16}}, "structure": {"cell": {"a": 2.871, "b": 9.532, "c": 7.64}, "sites": [["Pd", "4c", 0, 0.069, 0.25], ["Pd", "8f", 0, 0.3638, 0.0615], ["Be", "4c", 0, 0.7554, 0.25]], "relaxed_in": "r²SCAN", "starting_structure": "a calculated one from the Materials Project", "slab": {"atoms": 24, "thickness_A": 14.3, "surface_cell": {"a": 2.87, "b": 7.64, "gamma": 90.0}}}, "ground_state": {"method": "r²SCAN", "program": "dft", "energy_above_hull_meV_per_atom": 5, "magnetic_order": "none"}, "notes_on_the_results": {"notes": ["The remaining notes are on the crystal's structure and ground state.", "The crystal lies 5 meV per atom above another structure of this formula, one from our own calculations in space group P4/mmm."]}, "run_times": {"this_property": ["The learned potential PET-OMat, first guess at the structure, which DFT may not use (8 atoms): 8 s on 4 vCPUs (AMD EPYC).", "The learned potential PET-OMat, screening and relaxations of candidate slabs, 3 runs (at most 112 atoms): from 25 s (1 face) to 3.0 min (13 faces) on 16 vCPUs (AMD EPYC), summing to 4.0 min.", "r²SCAN relaxation in a fixed cell, 4 runs (cell with vacuum): from 26 s (24 atoms, 65 k-points, 5 steps) to 73 s (24 atoms, 52 k-points, 4 steps) on 16 vCPUs (Intel Xeon), summing to 2.6 min.", "r²SCAN single point, 7 runs: from 21 s (8 atoms, 1,881 k-points) to 83 s (24 atoms, 114 k-points, cell with vacuum) on 16 vCPUs (Intel Xeon), summing to 5.5 min.", "Together these used 3.2 vCPU-hours.", "These runs were for 4 cuts of its faces together."]}}